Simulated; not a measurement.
{"series": "Guests in place of Ni at the coincidence interface of Pnma NiSi(010) with two sheets of graphene", "what_changes": "the guest", "about": "These values are gathered from the members' own records, and the series may have further members that aren't given here. A pair of members is compared in the methods that have both. The methods disagree on it if two put it in opposite orders, each by more than any stated margin, and it's otherwise too close to tell if one is within that margin. Signs are counted likewise. A percentage is null where the mean size is within the margin. Agreement between methods doesn't show that they're right.", "quantities": [{"quantity": "segregation energy, in eV: the guest's lowest form at the interface less its lowest in the bulk, so negative where it's bound", "methods_and_checks": ["r²SCAN+rVV10 relaxations, from a learned potential's search, with the other methods as single points on those structures, scaled to their own lattices. They're at 0 K, with one guest in a small periodic cell. A guest is kept to its named sort of site, in the bulk too, though it may prefer another. In our tests on 6 cases at interfaces, twice the area moved the lowest segregation energy by 0.04 eV on average (8% of the mean size, and at most 0.11 eV), and the change in the work of separation by 0.07 eV on average (8% of the mean size, and at most 0.18 eV). Harder searches on other potentials found a form over 0.05 eV lower, in the bulk or at the interface, in none of 20 random cases, and on the faces in 4 of 20. None of those tests had a compound wire or SiO2. Too few measurements could be compared to pass or fail our segregation energies at interfaces. Against the only one, a loosely measured enthalpy at Al's interface with Al₂O₃, r²SCAN bound the guest too weakly, by 57% of the measured size."], "members": [{"member": "Al in place of Ni", "r²SCAN+rVV10": -2.05, "rev-vdW-DF2": -1.98, "RPBE+D4": -2.04}, {"member": "Si in place of Ni", "r²SCAN+rVV10": -2.47, "rev-vdW-DF2": -2.27, "RPBE+D4": -2.11}, {"member": "P in place of Ni", "r²SCAN+rVV10": -3.27, "rev-vdW-DF2": -2.85, "RPBE+D4": -2.87}, {"member": "S in place of Ni", "r²SCAN+rVV10": -4.48, "rev-vdW-DF2": -4.04, "RPBE+D4": -4.38}, {"member": "Cl in place of Ni", "note": "In RPBE+D4, in the perfect crystal, the program questioned a state or an energy (dispersion_reference_change).", "r²SCAN+rVV10": -5.73, "rev-vdW-DF2": -5.19, "RPBE+D4": -5.88}], "agreement": {"margin": 0.05, "all methods": {"on_each_member's_sign": {"agree": 5, "disagree": 0}, "on_each_pair's_order": {"agree": 10, "disagree": 0}}, "rev-vdW-DF2 against r²SCAN+rVV10": {"on_each_member's_sign": {"agree": 5, "disagree": 0}, "on_each_pair's_order": {"agree": 10, "disagree": 0}, "mean_difference": 0.334, "mean_absolute_difference_as_percent_of_the_mean_size": 9.3, "mean_absolute_difference_in_changes_between_members_as_percent_of_their_mean_size": 12.6}, "RPBE+D4 against r²SCAN+rVV10": {"on_each_member's_sign": {"agree": 5, "disagree": 0}, "on_each_pair's_order": {"agree": 10, "disagree": 0}, "mean_difference": 0.144, "mean_absolute_difference_as_percent_of_the_mean_size": 5.7, "mean_absolute_difference_in_changes_between_members_as_percent_of_their_mean_size": 15.5}}}, {"quantity": "change in the ideal work of separation, in eV for each guest, when the interface is parted into two free faces, with the guest on the face of the wire", "methods_and_checks": ["r²SCAN+rVV10 relaxations, from a learned potential's search, with the other methods as single points on those structures, scaled to their own lattices. They're at 0 K, with one guest in a small periodic cell. A guest is kept to its named sort of site, in the bulk too, though it may prefer another. In our tests on 6 cases at interfaces, twice the area moved the lowest segregation energy by 0.04 eV on average (8% of the mean size, and at most 0.11 eV), and the change in the work of separation by 0.07 eV on average (8% of the mean size, and at most 0.18 eV). Harder searches on other potentials found a form over 0.05 eV lower, in the bulk or at the interface, in none of 20 random cases, and on the faces in 4 of 20. None of those tests had a compound wire or SiO2. This sort missed its lab check, of the sign of a guest's effect on adhesion. With the guest in the lowest form that counted on either face, r²SCAN (in some cases r²SCAN+rVV10) had the right sign in 12 of 13 cases where it lowers a measured adhesion, and in 6 of 11 where it raises one (3 of 11 before we found values on oxides' faces unsound, and stopped counting them). With the guest kept on the wire's face those were 9 of 13 and 9 of 11. Most of the measurements are loose, and a bare face can be far more reactive than a real one."], "members": [{"member": "Al in place of Ni", "note": "In RPBE+D4, on the faces, the program questioned a state or an energy (dispersion_reference_change).", "r²SCAN+rVV10": -0.15, "rev-vdW-DF2": -0.07, "RPBE+D4": -0.08}, {"member": "Si in place of Ni", "r²SCAN+rVV10": -0.16, "rev-vdW-DF2": -0.1, "RPBE+D4": -0.09}, {"member": "P in place of Ni", "r²SCAN+rVV10": -0.73, "rev-vdW-DF2": -0.7, "RPBE+D4": -0.83}, {"member": "S in place of Ni", "r²SCAN+rVV10": -0.62, "rev-vdW-DF2": -0.49, "RPBE+D4": -0.64}, {"member": "Cl in place of Ni", "note": "In RPBE+D4, in the perfect crystal, the program questioned a state or an energy (dispersion_reference_change).", "r²SCAN+rVV10": -1.04, "rev-vdW-DF2": -0.99, "RPBE+D4": -1.17}], "agreement": {"margin": 0.05, "all methods": {"on_each_member's_sign": {"agree": 5, "disagree": 0}, "on_each_pair's_order": {"agree": 9, "disagree": 0, "too_close_to_tell": 1}}, "rev-vdW-DF2 against r²SCAN+rVV10": {"on_each_member's_sign": {"agree": 5, "disagree": 0}, "on_each_pair's_order": {"agree": 9, "disagree": 0, "too_close_to_tell": 1}, "mean_difference": 0.07, "mean_absolute_difference_as_percent_of_the_mean_size": 13.0, "mean_absolute_difference_in_changes_between_members_as_percent_of_their_mean_size": 9.8}, "RPBE+D4 against r²SCAN+rVV10": {"on_each_member's_sign": {"agree": 5, "disagree": 0}, "on_each_pair's_order": {"agree": 9, "disagree": 0, "too_close_to_tell": 1}, "mean_difference": -0.022, "mean_absolute_difference_as_percent_of_the_mean_size": 14.4, "mean_absolute_difference_in_changes_between_members_as_percent_of_their_mean_size": 24.3}}}]}